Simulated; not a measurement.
{"formula": "GaAlTe3", "space_group": "Cc", "property": "point defect", "of": {"defect": "Ga on Al's site"}, "method": {"name": "DD-RSH-CAM supercell at one k-point, with the atoms held where r²SCAN+rVV10 left them after a search in PBEsol, and corrected for its size", "program": "VASP 6.6.1, with our DFT code for the band gap and the permittivities, and pydefect 0.10.1 for the correction"}, "notes": ["Charges from +2 to −2 were calculated, in a supercell of 50 atoms whose images lie 11.7 Å apart. There, at one mean-value k-point, away from Γ, VASP relaxed 17 defect structures with PBEsol, and then, with r²SCAN+rVV10, the best at each charge that the defect held. A relaxation stops, often at its first step in the second functional, once it is predicted to gain under 4 meV more in the first or 8 meV in the second, and that gain is counted. One that runs out of steps may have up to 50 meV left. The size correction (after Kumagai and Oba) uses a static permittivity of 10.7 to 13.4 by axis.", "An electron that might trap itself beside it wasn't sought. Only the nearest neighbours are listed, so longer bonds may be left out.", "The remaining notes are on the crystal's structure and ground state.", "Without spin–orbit coupling, a narrow gap in r²SCAN+rVV10 of a compound of Sb, Te, Hg or Tl can be too wide as well as too narrow.", "With spin–orbit coupling a gap in r²SCAN+rVV10 is usually too narrow, so it needn't be nearer the real one than the gap without."], "structure": {"cell": {"a": 7.243, "b": 12.686, "c": 7.218, "beta": 108.55}, "sites": [["Ga", "4a", 0, 0.2505, 0], ["Al", "4a", 0.0284, 0.0866, 0.5042], ["Te", "4a", 0.3623, 0.4225, 0.6183], ["Te", "4a", 0.3894, 0.2375, 0.1119], ["Te", "4a", 0.3994, 0.083, 0.6456]], "relaxed_in": "r²SCAN+rVV10", "starting_structure": "a calculated one, made by putting other elements into a structure from the Materials Project or the Crystallography Open Database and relaxing it with the learned potential PET-OMat"}, "values": {"host_band_gap_eV": 1.6, "stable_charges": [0], "transition_levels": []}, "ground_state": {"method": "r²SCAN+rVV10", "program": "our DFT code", "energy_above_hull_meV_per_atom": 2, "magnetic_order": "none"}, "notes_on_the_results": {"notes": ["VASP then ran DD-RSH-CAM on two of the defect's structures and on the perfect cell, with the atoms held. Those are the states that were stable in r²SCAN or might become so, and the hybrid hasn't tested any other charge. The valence-band top is the perfect cell's highest level, moved by r²SCAN's step from its k-point to the true top, and the gap of 1.6 eV is DD-RSH-CAM's by our DFT code. These values leave out spin–orbit coupling, which narrows the ground state's gap by 0.15 eV. DD-RSH-CAM's share of exact exchange falls from 100% at short range to 12% at long range, which is the inverse of the crystal's electronic permittivity, and is half way between at 0.4 Å.", "The defect is neutral at every Fermi level, with no level found in the gap. No positive state was found to be stable in the gap. No negative state was found to be stable in the gap (though the crossing (0/−2) lies only 0.21 eV inside the conduction band).", "Counting from the valence-band top, the study from r²SCAN+rVV10's energies, in HSE06's gap of 1.4 eV, has no level in the gap.", "At a charge of 0, it has 4 Te at 2.56 to 2.67 Å, where Al had 4 Te at 2.55 to 2.66 Å."], "on_the_method": {"known_error": "This sort of defect wasn't checked systematically, but donors' levels deeper than 0.1 eV were 0.4 eV from measured ones on average, and anion vacancies' 0.2 eV."}}, "run_times": {"this_property": ["Our DFT code, r²SCAN DFPT permittivity and Born charges with their ground state (10 atoms, 80 k-points, 7×7×7 k-mesh for the density and further k-points of its own for the field's response): 2.1 min on 16 vCPUs (AMD EPYC).", "Our DFT code, RPA@r²SCAN dielectric matrix at one q-point with its ground state (10 atoms, 3 k-points, 1,311 empty bands, 150 eV screening cutoff): 53 s on 16 vCPUs (Intel Xeon).", "Our DFT code, DD-RSH-CAM single point (10 atoms, 60 k-points): 3.5 min on 16 vCPUs (Intel Xeon).", "Our DFT code, DD-RSH-CAM's screened stand-in single point with band energies (10 atoms, 60 k-points, bands at 4 k-points): 6.4 min on 16 vCPUs (Intel Xeon).", "Our DFT code, r²SCAN single point, 2 runs (10 atoms): 13 s (36 k-points) and 28 s (5×5×5 k-mesh) on 4 vCPUs.", "Our DFT code, r²SCAN single point with band energies (10 atoms, 36 k-points, bands at 79 k-points): 13 s on 16 vCPUs (AMD EPYC).", "Our DFT code, r²SCAN single point with band energies, 3 runs (10 atoms, 36 k-points): from 18 s (bands at 10 k-points) to 29 s (bands at 45 k-points) on 4 vCPUs (AMD EPYC), summing to 69 s.", "Our DFT code, HSE06 single point with band energies (10 atoms, 60 k-points, bands at 4 k-points): 3.8 min on 16 vCPUs (Intel Xeon).", "Our DFT code, r²SCAN single point with band energies (10 atoms, 4×4×4 k-mesh, bands at 4 k-points): 19 s on 4 vCPUs (Intel Xeon).", "Our DFT code, r²SCAN DFPT Γ-point phonons, permittivity and Born charges with their ground state (10 atoms, 80 k-points, 7×7×7 k-mesh for the density and further k-points of its own for the field's response): 6.0 min on 16 vCPUs (Intel Xeon).", "pydefect, finite-size charge corrections, 16 runs: 2 to 3 s each on 4 vCPUs, summing to 37 s.", "Its runs, timed or not, include those on the perfect crystal, and the semilocal search for the defect's structures."]}}